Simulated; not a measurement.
{"fragment": "PF3", "formula": "PF3", "covered_by": "O*, 12 in the cell, or 6.8 a nm²", "face": "Mo(110)", "about": "Part of a network of reactions for the thermal atomic layer deposition of Mo on itself. The slab was cut from the crystal at rev-vdW-DF2's lattice (a = 3.149 Å), and is 6.7 Å thick, with its lowest 50% of atoms held. In rev-vdW-DF2's tests of this slab with Cl, CO and an adatom, a finer k-mesh than the energies' moved an energy of adsorption by up to 0.03 eV (1.5%), a wider cell (where the site was the same) by 0.02 eV (0.8%), and more held layers by 0.02 eV (0.9%), where the percentages are of those energies' mean size. ", "method": "Plane-wave PAW DFT in our DFT code. rev-vdW-DF2 made the structures and vibrations, from starts that learned potentials proposed, and r²SCAN+rVV10, optB88-vdW and RPBE are single points on those structures. optB88-vdW is close kin to rev-vdW-DF2, so their agreement shows little. RPBE has no dispersion, so it binds large fragments too weakly, to the slab and to each other. A star marks what is adsorbed. Energies are electronic, with no zero-point energy unless they say so. PET-MAD ran with D3 dispersion. The slab is Mo100, with its lowest 50 atoms held, in a cell of 1.75 nm² by 22.5 Å, with a dipole correction. Its k-mesh is 2×2 shifted for structures and 3×3 for energies, which are extrapolated from a Gaussian smearing of 0.2 eV. Each energy had a search for lower electronic states. rev-vdW-DF2's also tested for a magnet, and the other methods have spin only where it found one. In a bond or a structure the slab's atoms are marked (s) and the layer's (l), and z is from the slab's highest atom under the layer alone. Atoms count as bonded within 1.22 times the sum of their covalent radii plus 0.1 Å, and hollows of different stacking aren't told apart. Wavenumbers are with the slab held still, so by the reduced mass the stretch of a bond to one of its atoms is too low, by up to about half where that atom is much the lighter. The layer is held still too, so the stretch of a heavy atom's bond to one of its light atoms can be several times too low. The layer's copies are spectators, and whatever the equation names is added to them. Every structure has that same count, which stay whole on the slab but are arranged anew, and its energy is taken against the layer alone, as its own search arranged it, which needn't be the lowest way. What is added can squeeze the spectators into the rest of a small cell, which can cost more than on a wide face at this coverage. Only a metal atom that is added, bare or in a complex, may bond to spectators, and not if one of its ligands is their like. Any other bond to one counts as another species, and so as another step. Whether such a layer would form, or last at a process's temperature, isn't tested here.", "the_layer_alone_in_rev-vdW-DF2": {"copies_by_their_bonds": {"O to 3 Mo": 12}}, "known_errors": ["Against 9 binding energies of H, O and small molecules on Ru, Rh and Ir, derived from measurements, the mean absolute error was 0.33 eV (29% of the mean size) in rev-vdW-DF2, 0.49 (43%) in r²SCAN+rVV10, 0.33 (29%) in optB88-vdW and 0.29 (25%) in RPBE. In rev-vdW-DF2, all of them were too strong. RPBE's error is mostly that of NH₃ and two alkanes, which it binds too weakly or not at all. In rev-vdW-DF2, 7 differences between them of over 0.2 eV (0.61 on average) were 25% off, and 100% had the right sign. So rev-vdW-DF2 missed our pass mark (0.2 eV and 25%, with differences under 50% off and 85% right in sign). Trends between faces are barely tested. No measured case had a halogen, a precursor or a large ligand, or was on Mo or a compound.", "That check is of clean faces. Among spectators only two values were checked, water's binding among O on Ru and CO's barrier to burning among O on Rh (with 0.44 of a layer, against the measured 0.5), and the mean absolute error was 0.18 eV (20% of the mean size) in rev-vdW-DF2, 0.33 (37%) in r²SCAN+rVV10, 0.18 (21%) in optB88-vdW and 0.27 (30%) in RPBE. These are too few for a pass.", "A lower arrangement may exist. A fragment that is no step's reactant has seldom had such a start.", "Of 161 random states and tops on covered faces, a search twice as long from another seed found one lower by over 0.1 eV for 29 (18%), by 1.12 eV at most, and only a higher one for 25. It found one for 1 of the 2 that had none.", "In 14 random cases with no spin in the narrower cells, VASP's r²SCAN+rVV10 gave the saddles' heights over their two ends within 0.008 eV of this program's on average (1.0% of their mean size), and 0.04 eV at worst."], "search": "The learned potential PET-MAD relaxed 73 starts, and then 32 changes to the lowest. Some were set aside, as it broke up (13 starts). Another learned potential relaxed the lowest again. DFT relaxed 4 of the proposed structures.", "reaction": "PF3(g) → PF3*", "its_energy_eV": {"covered": {"rev-vdW-DF2": -1.41, "r²SCAN+rVV10": -1.75, "optB88-vdW": -1.42, "RPBE": -0.76, "range": "0.99 eV, 74% of their mean size (0.34 eV without RPBE)", "signs": "agree"}, "clean": {"rev-vdW-DF2": -1.54, "r²SCAN+rVV10": -1.88, "optB88-vdW": -1.53, "RPBE": -0.92}}, "rise_from_the_clean_face_eV": {"rev-vdW-DF2": 0.13, "r²SCAN+rVV10": 0.13, "optB88-vdW": 0.12, "RPBE": 0.16, "range": "0.04 eV, 30% of their mean size (0.01 eV without RPBE)", "signs": "agree"}, "in_rev-vdW-DF2": {"bonded": "P to 1 Mo", "bonded_on_the_clean_face": "F to 1 Mo; P to 2 Mo", "bonds_to_the_slab_Å": {"P2–Mo(s)": [2.37]}, "own_bonds_Å": {"F1–P2": 1.59, "P2–F3": 1.59, "P2–F4": 1.58}, "bader_charge_e": -0.25, "bader_charges_e": {"F1": -0.8, "P2": 2.15, "F3": -0.8, "F4": -0.79}, "work_function_eV": {"the_layer_alone": 5.25, "with_it": 5.41}, "wavenumbers_cm-1": "23 28 46 170 178 183 336 345 473 777 786 800", "to_the_nearest_spectators_Å": ["P2–O(l) 3.30", "F3–O(l) 3.54", "F3–O(l) 3.70"], "structure_Å": "F1 0.00 0.00 2.94; P2 0.92 -1.05 2.18; F3 0.33 -2.36 2.88; F4 2.19 -0.89 3.12; Mo(s) 1.14 -0.94 -0.17; O(l) 3.62 -2.58 1.04; O(l) -1.00 -5.06 1.02; O(l) 1.83 -5.19 1.03"}, "notes": ["Some of the clean face's values are from a cell of another width."], "run_times": ["a search for a fragment's layers with the learned potential PET-MAD (137 atoms): 3,365 s on 16 vCPUs (AMD EPYC).", "anneals by molecular dynamics, and relaxations with a learned potential, and not DFT (112 atoms): 127 s on one shared H100.", "relaxations with a learned potential, and not DFT, 2 runs (112 to 116 atoms): 1 to 2 s each on one shared H100.", "rev-vdW-DF2 relaxation of a slab in our DFT code, 8 runs (112 to 116 atoms): 132 to 514 s each on 16 vCPUs (AMD EPYC, Intel Xeon).", "rev-vdW-DF2 single point on a slab in our DFT code, with a search for lower electronic states, 3 runs (112 to 116 atoms): 72 to 618 s each on 16 vCPUs (AMD EPYC, Intel Xeon).", "a search for a fragment's poses with the learned potential PET-MAD (104 atoms): 815 s on 16 vCPUs (AMD EPYC).", "a search for a fragment's poses among spectators with the learned potential PET-MAD (116 atoms): 289 s on 16 vCPUs (Intel Xeon).", "r²SCAN+rVV10 single point on a slab in our DFT code, with a search for lower electronic states, 2 runs (112 to 116 atoms): 316 to 835 s each on 16 vCPUs (AMD EPYC, Intel Xeon).", "optB88-vdW single point on a slab in our DFT code, with a search for lower electronic states, 2 runs (112 to 116 atoms): 117 to 148 s each on 16 vCPUs (AMD EPYC).", "RPBE single point on a slab in our DFT code, with a search for lower electronic states, 2 runs (112 to 116 atoms): 120 to 280 s each on 16 vCPUs (Intel Xeon).", "rev-vdW-DF2 force constants of an adsorbate by finite differences in our DFT code (116 atoms): 1,527 s on 16 vCPUs (Intel Xeon)."]}